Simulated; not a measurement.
{"formula": "MoSi2", "space_group": "P6_222", "property": "a dopant's or impurity's charge states, levels and formation energy", "of": {"defect": "N on Si's site"}, "series": ["Guests on Si's site in MoSi2 (P6_222)", "N on Si's site in different crystals"], "results": {"r²SCAN": {"method": {"name": "r²SCAN supercell at one k-point, searched from several starting structures in PBEsol, corrected for its size, and set against HSE06's band edges, with the energies of the states that are stable or nearly so from a larger supercell of 162 atoms at four k-points", "program": "VASP 6.6.1 for the supercells and the alignment of the band edges, and our DFT code for the host's permittivities, gap in HSE06 and competing phases, with our own scripts for the search, the relaxations and the size correction", "known_error": "As it's run here, 16 levels of single donors were 0.12 eV from measured ones on average, or 39% of their mean depth. It gave no value for 4 more, which may be the harder ones. For impurities of all sorts it missed our pass mark in Ge, since it lacked over a fifth of the levels and it often mistook the change from one guest to another: 29 levels were 24% of the gap off on average, and mostly too high. The tests of the method as it's run here weren't blind: the calculation, and our rules for which values count, were refined after results on those cases had been seen, though nothing was fitted to them. With earlier builds and no larger supercell, a blind test missed our pass mark on 20 donors, whose depths were 0.15 eV from measured ones on average (75% of the mean depth). Formation energies were checked only for 8 interstitial 3d metals in Si, and were 0.43 eV (16%) from measured ones on average, and mostly too low.", "formation_energies": "They are VASP's, all raised by 0.05 eV, which is our DFT code's difference from it on single points at a charge of −5, each with its own elements. That is because VASP's PAW files here are lighter."}, "values": {"host_band_gap_in_HSE06_eV": 0.54, "stable_charges": [0, -1, -5], "further_charges_may_be_stable": true, "transition_levels": [{"charges": "0/-1", "above_valence_band_eV": null, "below_conduction_band_eV": null}, {"charges": "-1/-5", "above_valence_band_eV": 0.25, "below_conduction_band_eV": 0.29}], "formation_energy_with_fermi_level_at_valence_band_top_eV": {"0": null, "-1": 4.23, "-3": 4.75, "-5": 5.24}, "formation_energy_with_fermi_level_in_mid_gap_eV": 3.9, "growth_for_these_energies": {"favours_the_defect": "most", "chemical_potentials_from_elements_at_0_K_eV": {"N": -1.87, "Si": -0.49}, "in_equilibrium_with": ["solid Mo₅Si₃ from the Materials Project", "solid Si₃N₄ from the Materials Project"]}}, "bader_charges": {"method": "Bader's partition of r²SCAN's density in our DFT code, on VASP's structures and spins, in units of e. They are usually much smaller than formal charges.", "doubt": "For this defect, or for many in silicon, our DFT code warned of the partition, or left some electrons in basins without a nucleus. So all these charges may be far off.", "by_the_cell's_charge": {"−1": {"guest": -1.72, "atom_that_it_replaces": -0.09, "nearest_neighbours": [{"element": "Mo", "count": 1, "mean_charge": 0.56, "in_the_perfect_crystal": 0.18}, {"element": "Si", "count": 1, "mean_charge": 0.87, "in_the_perfect_crystal": -0.09}]}, "−5": {"guest": -2.28, "atom_that_it_replaces": -0.09, "nearest_neighbours": [{"element": "Mo", "count": 1, "mean_charge": 0.21, "in_the_perfect_crystal": 0.18}, {"element": "Si", "count": 3, "mean_charge": 0.5, "in_the_perfect_crystal": -0.09}]}}}, "second_code": {"method": "Our DFT code repeated the stable states in r²SCAN as single points on VASP's structures and spins, with its own PAW files and its own energies of the elements. It then searched each for a lower electronic state, with the spin free and the atoms held. The structures, the band edges, any change in a larger supercell and any hydrogen-like estimate are taken from the first calculation, so those aren't checked.", "formation_energy_from_the_elements_in_mid_gap": {"VASP_eV": 2.47, "dft_eV": 2.52, "difference_as_percent": 2.0}, "search_by_charge": {"−1": "It found no state more than 0.05 eV lower.", "−5": "It found no state more than 0.05 eV lower."}}}, "HSE06": {"method": {"name": "HSE06 supercell at one k-point, with the atoms relaxed from where r²SCAN left them after a search in PBEsol, and corrected for its size, with r²SCAN's changes of energy in a larger supercell of 162 atoms at four k-points", "program": "Our DFT code, after the semilocal runs in VASP 6.6.1, with our own scripts for the search, the relaxations and the size correction", "known_error": "As it's run here, 19 levels of single donors were 0.10 eV from measured ones on average, or 32% of their mean depth. It gave no value for 1 more, which may be the harder ones. For impurities of all sorts it missed our pass mark in Ge, since it lacked over a fifth of the levels and it often mistook the change from one guest to another: 30 levels were 24% of the gap off on average, and mostly too high. The tests of the method as it's run here weren't blind: the calculation, and our rules for which values count, were refined after results on those cases had been seen, though nothing was fitted to them. With an earlier build of VASP, no larger supercell and the atoms held, a blind test missed our pass mark on 20 donors, whose depths were 0.13 eV from measured ones on average (59% of the mean depth)."}, "values": {"host_band_gap_eV": 0.54, "stable_charges": null, "transition_levels": [{"charges": "0/-1", "above_valence_band_eV": null, "below_conduction_band_eV": null}, {"charges": "-1/-3", "above_valence_band_eV": null, "below_conduction_band_eV": null}, {"charges": "-3/-5", "above_valence_band_eV": null, "below_conduction_band_eV": null}]}}, "DD-RSH-CAM": {"method": {"name": "DD-RSH-CAM supercell at one k-point, with the atoms relaxed from where r²SCAN left them after a search in PBEsol, and corrected for its size, with r²SCAN's changes of energy in a larger supercell of 162 atoms at four k-points", "program": "Our DFT code, after the semilocal runs in VASP 6.6.1, with our own scripts for the search, the relaxations and the size correction", "known_error": "As it's run here, 20 levels of single donors were 0.15 eV from measured ones on average, or 50% of their mean depth, and mostly too deep. For impurities of all sorts it missed our pass mark in Ge, since it lacked over a fifth of the levels and it often mistook the change from one guest to another: 30 levels were 23% of the gap off on average, and mostly too high. The tests of the method as it's run here weren't blind: the calculation, and our rules for which values count, were refined after results on those cases had been seen, though nothing was fitted to them. With an earlier build of VASP, no larger supercell and the atoms held, a blind test missed our pass mark on 17 donors, whose depths were 0.19 eV from measured ones on average (79% of the mean depth)."}, "values": {"host_band_gap_eV": 0.36, "stable_charges": null, "transition_levels": [{"charges": "0/-1", "above_valence_band_eV": null, "below_conduction_band_eV": null}, {"charges": "-1/-3", "above_valence_band_eV": null, "below_conduction_band_eV": null}, {"charges": "-3/-5", "above_valence_band_eV": null, "below_conduction_band_eV": null}]}}}, "agreement": "This defect has settled charges or levels only in r²SCAN, so no other functional confirms them.", "formation_energy_from_the_elements_in_mid_gap": {"about": "The guest comes from its element at 0 K, and any atom that it replaces returns to its own, so no compound limits their chemical potentials. The Fermi level is in the middle of HSE06's gap, and each method has its own lowest charge there. The elements have r²SCAN's structures and magnetic orders in each method, but for weak moments and moves worth under 0.05 eV, and any change that r²SCAN found in a larger supercell is added in each. Unless it's noted otherwise, the r²SCAN and rev-vdW-DF2 values are VASP's, shifted by our DFT code's difference from it on single points in r²SCAN. The HSE06 value comes from the same code and supercells as its levels, with no dispersion forces. The rev-vdW-DF2 value comes from single points in VASP on r²SCAN's structures and spins, at each charge within 0.5 eV of the lowest in r²SCAN. HSE06's and rev-vdW-DF2's formation energies haven't been checked against measurements.", "r²SCAN": {"program": "VASP, shifted towards our DFT code", "charge": -5, "energy_eV": 2.52}, "HSE06": {"no_value": "It isn't settled in this method."}, "rev-vdW-DF2": {"program": "VASP, shifted towards our DFT code", "charge": -5, "energy_eV": 1.81}, "agreement": {"on_the_sign": "they agree", "spread_eV": 0.71, "spread_as_percent_of_the_mean_size": 33}}, "explaining_quantities": {"about": "These are for the first supercell, and the charges that came out stable, except those whose energy is only an estimate. Each functional relaxes from the last one's structure, and stops once it's predicted to gain under 8 meV more (16 in r²SCAN, after its first step), so distances may be a few hundredths of an Å off its own minimum, or still the last one's. One k-point can split bonds that should be equal, by as much as 6% for a soft centre in a narrow gap, and so a splitting of that size doesn't show a real distortion. A guest's move off its site may be false too. Orbitals are Kohn–Sham ones at the supercell's one k-point, which misses the band edges, and count from that functional's own valence-band top with no correction for the cell's charge, so they aren't transition levels. The nearest atoms needn't all be bonded.", "host_band_edges_on_r²SCAN's_structure_with_the_mean_potentials_aligned": {"r²SCAN": {"valence_band_top_eV": 0.0, "conduction_band_bottom_eV": 0.16}, "HSE06": {"valence_band_top_eV": -0.21, "conduction_band_bottom_eV": 0.32}}, "host_static_permittivity_in_r²SCAN_principal_values": [47.0, 55.0, 55.0], "r²SCAN": {"moments_and_shares": "within VASP's atomic spheres", "nearest_atoms_of_the_replaced_atom_Å": {"Si": [2.54, 2.56, 2.6, 2.66, 2.68, 3.14, 3.15], "Mo": [2.56, 2.57, 2.63, 2.64, 2.67]}, "by_charge": {"-1": {"nearest_atoms_Å": {"Si": [1.72, 2.74, 2.94, 2.99, 3.16, 3.24, 3.25, 3.29, 3.34], "Mo": [2.0, 2.21, 2.24]}, "guest_off_its_site_Å": 1.2, "largest_move_of_a_host_atom_Å": 0.22, "the_cell's_moment_μB": 0, "highest_filled_orbital": {"eV": -0.28, "percent_on_the_guest": 2}, "lowest_empty_orbital": {"eV": 0.2, "percent_on_the_guest": 6}}, "-5": {"nearest_atoms_Å": {"Si": [1.74, 1.82, 2.06, 2.87, 2.93, 3.43], "Mo": [2.12, 2.13, 3.23, 3.38, 3.4, 3.54]}, "guest_off_its_site_Å": 1.74, "largest_move_of_a_host_atom_Å": 0.42, "the_cell's_moment_μB": 0, "highest_filled_orbital": {"eV": -0.2, "percent_on_the_guest": 1}, "lowest_empty_orbital": {"eV": 0.57, "percent_on_the_guest": 1}}}}, "HSE06": {"moments_and_shares": "Hirshfeld's and Voronoi's, in our DFT code", "nearest_atoms_of_the_replaced_atom_Å": {"Si": [2.54, 2.56, 2.6, 2.66, 2.68, 3.14, 3.15], "Mo": [2.56, 2.57, 2.63, 2.64, 2.67]}, "by_charge": {"-1": {"is_settled": false, "nearest_atoms_Å": {"Si": [1.71, 2.73, 2.94, 2.99, 3.16, 3.25, 3.26, 3.28, 3.34], "Mo": [2.0, 2.2, 2.23]}, "guest_off_its_site_Å": 1.21, "largest_move_of_a_host_atom_Å": 0.22, "the_cell's_moment_μB": 0, "highest_filled_orbital": {"eV": -0.32, "percent_on_the_guest": 1}, "lowest_empty_orbital": {"eV": 0.54, "percent_on_the_guest": 6}}, "-3": {"is_settled": false, "nearest_atoms_Å": {"Si": [1.72, 1.81, 2.06, 2.98, 3.15, 3.34], "Mo": [2.06, 2.15, 3.12, 3.36, 3.37, 3.49]}, "guest_off_its_site_Å": 1.81, "largest_move_of_a_host_atom_Å": 0.35, "the_cell's_moment_μB": 0, "highest_filled_orbital": {"eV": -0.31, "percent_on_the_guest": 1}, "lowest_empty_orbital": {"eV": 0.49, "percent_on_the_guest": 5}}, "-5": {"is_settled": false, "nearest_atoms_Å": {"Si": [1.73, 1.81, 2.05, 2.86, 2.91, 3.43], "Mo": [2.12, 2.13, 3.23, 3.38, 3.41, 3.56]}, "guest_off_its_site_Å": 1.74, "largest_move_of_a_host_atom_Å": 0.44, "the_cell's_moment_μB": 0, "highest_filled_orbital": {"eV": -0.27, "percent_on_the_guest": 1}, "lowest_empty_orbital": {"eV": 0.92, "percent_on_the_guest": 1}}}}, "DD-RSH-CAM": {"moments_and_shares": "Hirshfeld's and Voronoi's, in our DFT code", "nearest_atoms_of_the_replaced_atom_Å": {"Si": [2.54, 2.56, 2.6, 2.66, 2.68, 3.14, 3.15], "Mo": [2.56, 2.57, 2.63, 2.64, 2.67]}, "by_charge": {"-1": {"is_settled": false, "nearest_atoms_Å": {"Si": [1.72, 2.73, 2.93, 2.99, 3.16, 3.24, 3.25, 3.28, 3.34], "Mo": [2.0, 2.2, 2.23]}, "guest_off_its_site_Å": 1.2, "largest_move_of_a_host_atom_Å": 0.22, "the_cell's_moment_μB": 0, "highest_filled_orbital": {"eV": -0.31, "percent_on_the_guest": 2}, "lowest_empty_orbital": {"eV": 0.36, "percent_on_the_guest": 6}}, "-3": {"is_settled": false, "nearest_atoms_Å": {"Si": [1.72, 1.81, 2.06, 2.98, 3.15, 3.34], "Mo": [2.06, 2.15, 3.12, 3.36, 3.37, 3.49]}, "guest_off_its_site_Å": 1.8, "largest_move_of_a_host_atom_Å": 0.34, "the_cell's_moment_μB": 0, "highest_filled_orbital": {"eV": -0.3, "percent_on_the_guest": 1}, "lowest_empty_orbital": {"eV": 0.32, "percent_on_the_guest": 5}}, "-5": {"is_settled": false, "nearest_atoms_Å": {"Si": [1.73, 1.81, 2.05, 2.86, 2.92, 3.43], "Mo": [2.12, 2.13, 3.22, 3.38, 3.4, 3.55]}, "guest_off_its_site_Å": 1.74, "largest_move_of_a_host_atom_Å": 0.43, "the_cell's_moment_μB": 0, "highest_filled_orbital": {"eV": -0.25, "percent_on_the_guest": 1}, "lowest_empty_orbital": {"eV": 0.72, "percent_on_the_guest": 1}}}}}, "structure": {"host": {"relaxed_in": "r²SCAN", "relaxed_by": "our DFT code", "cell": {"a": 4.584, "c": 6.577}, "sites": [["Mo", "3c", 0.5, 0, 0], ["Si", "6i", 0.1639, 0.3278, 0]], "starting_structure": "a calculated one from the Materials Project"}, "defect_in_r²SCAN": {"supercell_vectors_Å": [[0.0, -7.94, -6.577], [0.0, -7.94, 6.577], [-9.168, 0.0, -6.577]], "the_16_nearest_atoms_from_the_guest_by_charge_Å": {"-1": [["Si", 1.38, 0.92, -0.47], ["Mo", 0.13, 0.1, 2.0], ["Mo", 1.24, -1.81, -0.28], ["Mo", -0.97, 2.0, -0.29], ["Si", 0.05, -1.18, -2.47], ["Si", 0.11, 1.42, -2.57], ["Si", -2.09, -1.21, 1.76], ["Si", 0.06, -2.53, 1.88], ["Si", -1.04, -3.06, -0.3], ["Si", -2.22, 1.43, 1.9], ["Si", -3.2, 0.67, -0.31], ["Si", 0.17, 2.75, 1.89], ["Si", 2.47, -1.21, 1.91], ["Si", 2.39, 1.45, 1.88], ["Mo", -2.18, 0.12, -2.59], ["Mo", 2.44, 0.12, -2.54]], "-5": [["Si", 0.82, 0.86, -1.27], ["Si", 1.47, -0.08, 1.06], ["Si", 0.56, -1.79, -0.85], ["Mo", -0.48, 1.6, 1.31], ["Mo", -1.68, -0.58, -1.17], ["Si", -1.65, 2.12, -1.03], ["Si", -2.68, 0.1, 1.17], ["Mo", 3.01, -0.54, -1.04], ["Mo", 0.69, -0.56, -3.26], ["Mo", 1.89, -2.59, 1.13], ["Si", 1.83, 2.66, 1.16], ["Mo", 0.71, -0.53, 3.43], ["Mo", 0.68, 3.39, -1.07], ["Si", -1.58, -3.14, -1.0], ["Si", -1.64, 0.8, -3.25], ["Si", 2.97, 2.1, -1.01]]}}}, "notes": {"on all the methods": ["Charges from +1 to −5 were calculated, in a supercell of 72 atoms whose images lie 10.3 Å apart. There, at one mean-value k-point, away from Γ, VASP relaxed 98 defect structures with PBEsol, and then, with r²SCAN, the best at each charge that the defect held. A relaxation stops, often at its first step in the second functional, once it is predicted to gain under 4 meV more in the first or 8 meV in the second (16 after its first step), and that gain is counted. One that runs out of steps may have up to 50 meV left. The size correction (after Kumagai and Oba) uses a static permittivity of 47 to 55 by axis. That permittivity may not be converged. Of the structures in PBEsol, 48 began from random distortions, at charges of −1, −2, −3 and −5, and ten of these came to no usable end. Where PBEsol left other forms near the best there, the lowest few were relaxed in r²SCAN too. That stage, with its finds carried to nearby charges, lowered the first supercell's own state by 0.10 eV at −1 and 0.09 eV at −2. Since the first supercell's size can decide between close structures, one more of them, at a charge of −3, was relaxed in r²SCAN in a larger one too. No clearly lower state came of that.", "Only the nearest neighbours are listed, so longer bonds may be left out.", "Every value leaves out spin–orbit coupling, which in r²SCAN hardly changes the host's gap.", "The host was relaxed with its symmetry kept. On a coarser k-mesh that both codes took, VASP's gap with the supercell's PAW files differs from our DFT code's in HSE06 by +0.002 eV (+0.4%), and in DD-RSH-CAM by −0.005 eV (−1.4%).", "DD-RSH-CAM's share of exact exchange comes from the electronic permittivity in r²SCAN, and wasn't made self-consistent. Fitted to the screening in the random-phase approximation on r²SCAN's bands, its inverse range is 1.50 Å⁻¹.", "The search can still miss a lower structure. In 91 settled defects of a random sample, twelve further random starting structures at each charge that they held lowered the least energy at some Fermi level by over 0.1 eV in 11, in r²SCAN's first supercell. The median of those falls was 0.4 eV (17% of the gap), and the largest 1.9 eV. Counting unstable charges too, 27 of 424 states fell by over 0.1 eV. This record's values include no such further random structures.", "At a charge of −1 and −2, the stage with random starts replaced the search's earlier state, for a gain of under 0.5 eV. That earlier state didn't go on to any larger supercell or hybrid, where it could be the lower. ", "To scale any error here, 0.1 eV is 19% of this crystal's gap in HSE06. The tests and other runs of ours that the methods' notes cite mostly used earlier builds of the programs."], "on r²SCAN": ["Aligned by the mean electrostatic potential, HSE06's valence-band top lies 0.21 eV below r²SCAN's, and its conduction-band bottom 0.16 eV above r²SCAN's, whose gap is 0.16 eV with the supercell's settings. Unless it is said below, a deep level stays put while those edges move, so its depth changes by that edge's shift.", "With r²SCAN, VASP also relaxed the states that are stable or nearly so in a larger supercell, of 162 atoms whose images lie 13.2 Å apart, and corrected them likewise. That changed their energies by +0.10 eV at −1, +0.29 eV at −3 and +0.11 eV at −5. In that cell they and the perfect crystal were last relaxed with four k-points in place of one, which by itself changed their energies by up to 0.05 eV. The results include those changes, while the structures are the first cell's. Any other charge takes the change of the nearest one that was repeated. Counting from the valence-band top, the first cell alone gave (0/−1) not settled; (−1/−3) unsettled at 0.16 eV; (−3/−5) unsettled at 0.34 eV. A still larger cell might move the formation energy by up to as much again, either way.", "The level (0/−1) isn't settled: at a charge of 0, no sure result came of the search for a distortion that traps its hole. The level (−1/−5) is where those two charges cross, but the charge −2 may be stable between them, since its hole might trap itself in so polar a crystal, and no distortion that would trap it was calculated. The charge of −1 may not be stable at all, since the state at a charge of −4 may lie lower. It isn't known whether the defect can turn positive.", "At a charge of −1, it has 2 Si at 1.72 to 2.74 Å and 3 Mo at 2.00 to 2.24 Å, where Si had 5 Si at 2.55 to 2.67 Å and 5 Mo at 2.57 to 2.67 Å (of which 2 Mo are now 3.39 to 3.88 Å away and 3 Si are now 2.99 to 3.29 Å away), and lies 1.2 Å off the site. At a charge of −5, it has 3 Si at 1.74 to 2.06 Å and 2 Mo at 2.13 Å, where Si had 5 Si at 2.55 to 2.67 Å and 5 Mo at 2.57 to 2.67 Å (of which 3 Mo are now 3.40 to 3.98 Å away and 3 Si are now 2.93 to 3.95 Å away), and lies 1.7 Å off the site.", "At a charge of −5 the correction for the cell's size is 1.4 eV. It takes the charge as a point, and hasn't been tested here at so high a charge, so what rests on that state is less sure than usual.", "These further numbers aren't settled. A state at a charge of −2 isn't counted, since a carrier might trap itself more deeply. If it is counted, then by r²SCAN's own states, at −1, −2, −3 and −5, the metastable (−2/−3) lies 0.04 eV above the valence-band top, and (−1/−5) lies 0.25 eV above the valence-band top. With a calculated band mass of 0.49 free-electron masses, a hydrogen-like model would bind the hole at a charge of 0 by under 0.01 eV. With a calculated band mass of 0.49 free-electron masses, a hydrogen-like model would bind the hole at a charge of −4 by roughly 0.061 eV.", "By a count of its electrons it could be a donor, but no run at a positive charge gave a state that is counted. r²SCAN's valence band lies above HSE06's, and may cover a donor level. So any level near that band may be wrong, and a positive charge may be stable.", "These numbers aren't settled, and are only for information. With the Fermi level at the valence-band top, the formation energy came out at 4.23 eV or less at a charge of 0. A bound isn't a run's energy, but that of the next charge with a weakly bound carrier added.", "N₂ is taken as no richer than at 1000 K and 1 bar, and all else is at 0 K.", "The chemical potentials rest on energies at 0 K in r²SCAN, by our DFT code, of the elements, the host and any competing phases, each relaxed within its symmetry and searched for lower magnetic states in small cells. Those phases were picked from lists of known and predicted crystals by earlier calculations and learned potentials' estimates, so one may have been missed. Unmeasured cells that seem to be only the host with a little of the guest weren't counted."], "on HSE06": ["Our DFT code then relaxed the perfect cell and five of the defect's structures in HSE06, on the same lattice. The perfect cell's atoms hardly moved. The valence-band top and the gap of 0.54 eV are HSE06's by our DFT code for the crystal's own cell, whose atoms were relaxed likewise, but on a k-mesh and with its symmetry kept. That hardly changed the gap.", "At each structure's end our DFT code searched for a lower electronic state, with the net spin free. The atoms were held in that search, so it can miss a state that is lower only once they have moved. For the states that count it found none more than 0.03 eV lower.", "With r²SCAN, VASP also relaxed the states that are stable or nearly so in a larger supercell, of 162 atoms whose images lie 13.2 Å apart, and corrected them likewise. That changed their energies by +0.10 eV at −1, +0.29 eV at −3 and +0.11 eV at −5. In that cell they and the perfect crystal were last relaxed with four k-points in place of one, which by itself changed their energies by up to 0.05 eV. HSE06 wasn't run in that cell, and its energies at those charges are given the same changes. Any other charge takes the change of the nearest one that was repeated.", "As the Fermi level rises through the gap, the defect's charge seems to go from 0 to −1, then −3, then −5. (0/−1) isn't settled: at a charge of 0, no sure result came of the search for a distortion that traps its hole. (−1/−3) isn't settled: at a charge of −2, its hole might trap itself in so polar a crystal, and no distortion that would trap it was calculated. Whatever that state's energy, the charges −1 and −3 cross 0.10 eV above the valence-band top and 0.44 eV below the conduction-band bottom. The charge of −1 may not be stable at all, since the state at a charge of −2 may lie lower. (−3/−5) isn't settled: at a charge of −4, its hole might trap itself in so polar a crystal, and no distortion that would trap it was calculated. Whatever that state's energy, the charges −3 and −5 cross 0.11 eV above the valence-band top and 0.42 eV below the conduction-band bottom. The charge of −3 may not be stable at all, since the state at a charge of −4 may lie lower. It isn't known whether the defect can turn positive.", "Counting from the valence-band top, the study from r²SCAN's energies, in the same gap, has (0/−1) not settled; (−1/−5) unsettled at 0.25 eV.", "At a charge of −1, it has 2 Si at 1.71 to 2.73 Å and 3 Mo at 2.00 to 2.23 Å, where Si had 5 Si at 2.55 to 2.67 Å and 5 Mo at 2.57 to 2.67 Å (of which 2 Mo are now 3.40 to 3.89 Å away and 3 Si are now 2.99 to 3.28 Å away), and lies 1.2 Å off the site. At a charge of −3, it has 3 Si at 1.72 to 2.06 Å and 2 Mo at 2.06 to 2.15 Å, where Si had 5 Si at 2.55 to 2.67 Å and 5 Mo at 2.57 to 2.67 Å (of which 3 Mo are now 3.36 to 4.12 Å away and 3 Si are now 3.15 to 4.01 Å away), and lies 1.8 Å off the site. At a charge of −5, it has 3 Si at 1.73 to 2.05 Å and 2 Mo at 2.13 Å, where Si had 5 Si at 2.55 to 2.67 Å and 5 Mo at 2.57 to 2.67 Å (of which 3 Mo are now 3.41 to 3.99 Å away and 3 Si are now 2.91 to 3.95 Å away), and lies 1.7 Å off the site.", "In HSE06 some of the charge is in a band at a charge of 0, so that state is left out.", "The defect's own relaxation in HSE06 gained 0.02 eV at −1, 0.01 eV at −3 and 0.02 eV at −5.", "At a charge of −5 the correction for the cell's size is 0.8 eV. It takes the charge as a point, and hasn't been tested here at so high a charge, so what rests on that state is less sure than usual.", "These further numbers aren't settled. A state at a charge of −2 isn't counted, since a carrier is held only weakly or loosely, and a distortion that wasn't calculated might trap it. A state at a charge of 0 isn't counted, since some of the charge is in a band. If they are counted, then by HSE06's own states, at 0, −1, −2, −3 and −5, (−2/−3) lies 0.24 eV inside the valence band, (0/−1) lies 0.19 eV inside the valence band and the uncounted state at a charge of −2 misses being stable by 0.34 eV. The energy of so spread a hole depends on the cell. At its one k-point, the perfect crystal's highest filled level lies 0.36 eV below the valence-band top, and the hole gains up to 0.14 eV by exchange with itself.", "The study in r²SCAN has this doubt. By a count of its electrons it could be a donor, but no run at a positive charge gave a state that is counted. r²SCAN's valence band lies above HSE06's, and may cover a donor level. So any level near that band may be wrong, and a positive charge may be stable."], "on DD-RSH-CAM": ["Our DFT code then relaxed the perfect cell and five of the defect's structures in DD-RSH-CAM, on the same lattice. The perfect cell's atoms hardly moved. The valence-band top and the gap of 0.36 eV are DD-RSH-CAM's by our DFT code for the crystal's own cell, whose atoms were relaxed likewise, but on a k-mesh and with its symmetry kept. That hardly changed the gap. DD-RSH-CAM's share of exact exchange falls from 100% at short range to 4% at long range, which is the inverse of the crystal's electronic permittivity, and is half way between at 0.3 Å. Where a band edge is made of d levels whose shell isn't full, DD-RSH-CAM's gap can be far too wide: by 1 to 3 eV in the monoxides from MnO to NiO (Liu et al., 2020, J. Phys.: Condens. Matter 32, 015502). In our tests it is 0.7 eV too wide in TiO₂, whose shell is empty, and in LiCoO₂, whose cobalt has no moment, it is 6.5 eV where HSE06 gives 4.2.", "At each structure's end our DFT code searched for a lower electronic state, with the net spin free. The atoms were held in that search, so it can miss a state that is lower only once they have moved. For the states that count it found none more than 0.03 eV lower.", "With r²SCAN, VASP also relaxed the states that are stable or nearly so in a larger supercell, of 162 atoms whose images lie 13.2 Å apart, and corrected them likewise. That changed their energies by +0.10 eV at −1, +0.29 eV at −3 and +0.11 eV at −5. In that cell they and the perfect crystal were last relaxed with four k-points in place of one, which by itself changed their energies by up to 0.05 eV. DD-RSH-CAM wasn't run in that cell, and its energies at those charges are given the same changes. Any other charge takes the change of the nearest one that was repeated.", "As the Fermi level rises through the gap, the defect's charge seems to go from 0 to −1, then −3, then −5. (0/−1) isn't settled: at a charge of 0, no sure result came of the search for a distortion that traps its hole. (−1/−3) isn't settled: at a charge of −2, its hole might trap itself in so polar a crystal, and no distortion that would trap it was calculated. Whatever that state's energy, the charges −1 and −3 cross 0.03 eV above the valence-band top and 0.33 eV below the conduction-band bottom. The charge of −1 may not be stable at all, since the state at a charge of −2 may lie lower. (−3/−5) isn't settled: at a charge of −4, its hole might trap itself in so polar a crystal, and no distortion that would trap it was calculated. Whatever that state's energy, the charges −3 and −5 cross 0.07 eV above the valence-band top and 0.30 eV below the conduction-band bottom. The charge of −3 may not be stable at all, since the state at a charge of −4 may lie lower. It isn't known whether the defect can turn positive.", "Counting from the valence-band top, the study from r²SCAN's energies, in HSE06's gap of 0.5 eV, has (0/−1) not settled; (−1/−5) unsettled at 0.25 eV.", "At a charge of −1, it has 2 Si at 1.72 to 2.73 Å and 3 Mo at 2.00 to 2.23 Å, where Si had 5 Si at 2.55 to 2.67 Å and 5 Mo at 2.57 to 2.67 Å (of which 2 Mo are now 3.39 to 3.88 Å away and 3 Si are now 2.99 to 3.28 Å away), and lies 1.2 Å off the site. At a charge of −3, it has 3 Si at 1.72 to 2.06 Å and 2 Mo at 2.06 to 2.15 Å, where Si had 5 Si at 2.55 to 2.67 Å and 5 Mo at 2.57 to 2.67 Å (of which 3 Mo are now 3.36 to 4.12 Å away and 3 Si are now 3.15 to 4.00 Å away), and lies 1.8 Å off the site. At a charge of −5, it has 3 Si at 1.73 to 2.05 Å and 2 Mo at 2.12 Å, where Si had 5 Si at 2.55 to 2.67 Å and 5 Mo at 2.57 to 2.67 Å (of which 3 Mo are now 3.40 to 3.99 Å away and 3 Si are now 2.92 to 3.94 Å away), and lies 1.7 Å off the site.", "In DD-RSH-CAM some of the charge is in a band at a charge of 0, so that state is left out.", "The defect's own relaxation in DD-RSH-CAM gained 0.01 eV at −1, 0.01 eV at −3 and 0.01 eV at −5.", "At a charge of −5 the correction for the cell's size is 0.8 eV. It takes the charge as a point, and hasn't been tested here at so high a charge, so what rests on that state is less sure than usual.", "These further numbers aren't settled. A state at a charge of −2 isn't counted, since a carrier is held only weakly or loosely, and a distortion that wasn't calculated might trap it. A state at a charge of 0 isn't counted, since some of the charge is in a band. If they are counted, then by DD-RSH-CAM's own states, at 0, −1, −2, −3 and −5, (−2/−3) lies 0.27 eV inside the valence band, (0/−1) lies 0.25 eV inside the valence band and the uncounted state at a charge of −2 misses being stable by 0.31 eV. The energy of so spread a hole depends on the cell. At its one k-point, the perfect crystal's highest filled level lies 0.36 eV below the valence-band top, and the hole gains up to 0.08 eV by exchange with itself.", "The study in r²SCAN has this doubt. By a count of its electrons it could be a donor, but no run at a positive charge gave a state that is counted. r²SCAN's valence band lies above HSE06's, and may cover a donor level. So any level near that band may be wrong, and a positive charge may be stable."]}, "run_times": ["HSE06 single point, with a search for lower states, in our DFT code (72 atoms): 461 s on 8 vCPUs (AMD EPYC).", "HSE06 relaxation, with a search for lower states, in our DFT code, 6 runs (72 atoms): 315 to 1,338 s each on 8 vCPUs (AMD EPYC, Intel Xeon).", "HSE06 band edges of the host in our DFT code, 2 runs (9 atoms): 20 to 34 s each on 16 vCPUs (Intel Xeon).", "HSE06 relaxation of the host's own cell in our DFT code (9 atoms): 14 s on 8 vCPUs (AMD EPYC).", "DD-RSH-CAM single point, with a search for lower states, in our DFT code (72 atoms): 618 s on 8 vCPUs (Intel Xeon).", "DD-RSH-CAM relaxation, with a search for lower states, in our DFT code, 6 runs (72 atoms): 342 to 1,578 s each on 8 vCPUs (AMD EPYC, Intel Xeon).", "DD-RSH-CAM band edges of the host in our DFT code, 2 runs (9 atoms): 29 to 42 s each on 16 vCPUs (Intel Xeon).", "DD-RSH-CAM relaxation of the host's own cell in our DFT code (9 atoms): 30 s on 8 vCPUs (Intel Xeon).", "HSE06 single point of a reference in our DFT code, 2 runs (2 atoms): 8 to 13 s each on 8 vCPUs (AMD EPYC).", "r²SCAN single point, with a search for lower states, in our DFT code, 3 runs (72 atoms): 82 to 92 s each on 8 vCPUs (AMD EPYC, Intel Xeon).", "r²SCAN single point of a reference in our DFT code, 2 runs (2 atoms): 3 s each on 8 vCPUs (AMD EPYC)."]}